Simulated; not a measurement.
{"formula": "InSn2", "space_group": "C2/m", "property": "electric field gradients and quadrupole couplings", "method": {"name": "r²SCAN", "program": "dft", "known_error": "In our tests on 74 crystals, 83 quadrupole couplings of various elements lay typically 10% from the measured ones, and within 25% four times in five, though small ones can be far off."}, "notes": ["The gradients are for atoms at rest. Vzz is the tensor's principal value of largest size. A coupling is the size of eQVzz/h, for the isotope's tabulated quadrupole moment Q (Stone, IAEA, INDC(NDS)-0833, 2021).", "Spin–orbit coupling is left out, which can move the gradients at and beside In and Sn. In our tests it moved some heavy elements' by next to nothing, and Bi's in Bi₂Se₃ by over half.", "The remaining notes are on the crystal's structure and ground state.", "r²SCAN puts grey tin, the reference for Sn, about 0.1 eV per atom too far below white tin, the metal (against the real difference in Mehl et al., arXiv:2010.07168). So a metal's formation energy can be about 0.1 eV too high for each Sn atom, as our fit to measured intermetallics also finds, with a wide scatter. That changes its energy above the hull only where elemental Sn is a competing phase."], "caution": "Some of these results are doubtful; see the notes after them.", "values": {"sites": {"In": {"Vzz_1e21_V_per_m2": -2.46, "asymmetry": 0.5, "Vzz_axis": "at 48° to its shortest bond (to In)", "isotope": "115In", "quadrupole_coupling_size_MHz": 46.0, "highest_NQR_line_MHz": 7.51}, "Sn": {"Vzz_1e21_V_per_m2": -2.48, "asymmetry": 0.94}}}, "structure": {"cell": {"a": 5.582, "b": 3.497, "c": 8.403, "beta": 99.79}, "sites": [["In", "2a", 0, 0, 0], ["Sn", "4i", 0.2979, 0, 0.6672]], "relaxed_in": "r²SCAN", "starting_structure": "a calculated one from the Alexandria database"}, "ground_state": {"method": "r²SCAN", "program": "dft", "energy_above_hull_meV_per_atom": 158, "magnetic_order": "none"}, "notes_on_the_results": {"notes": ["At In, a coarser mesh of k-points changes the gradient by 6%.", "By Löwdin's projections, In's p orbital along the axis of Vzz holds 0.58 electrons, and the two across it 0.55 each on average. These counts move charge from anions to cations, so they compare only between sites with like neighbours, and to about 0.03 electron. In our tests an imbalance of under 0.2 electron followed the gradient poorly.", "At Sn, a coarser mesh of k-points may change the gradient by up to a quarter, or by 0.04 × 10²¹ V/m² where it is small.", "Where the asymmetry is near 1, Vzz's sign and axis say little."]}, "run_times": {"this_property": ["r²SCAN single point with electric field gradients, 2 runs (3 atoms): 16 s (5,000 k-points) and 20 s (12,716 k-points) on 16 vCPUs (AMD EPYC).", "r²SCAN single point (3 atoms, 2,592 k-points): 35 s on 4 vCPUs (AMD EPYC).", "Together these used 12 vCPU-minutes."]}}